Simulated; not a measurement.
{"formula": "Ba2SrMg3", "space_group": "P4/mmm", "property": "optical response and colour of a metal", "method": {"name": "r²SCAN", "program": "dft", "known_error": "In our tests on 21 metals, its reflectance near 633 nm missed the measured one by 4 percentage points in the median, but by 19 to 28 in copper, TiN and AuAl₂, and in an earlier test by 38 in VN."}, "notes": ["The spectrum is that of independent particles, without local fields or spin–orbit coupling. The free electrons' damping isn't calculated, but taken as 0.1 eV. The transitions between bands are smeared by 0.1 eV, and their lifetimes, which would smooth peaks and dips, are left out.", "A reflectance is a flat surface's at normal incidence, and the colour is that of its mirror reflection in daylight. They and ε are means over polarisations. The film is free-standing and has that mean ε, and the sunlight is AM1.5G. The sphere is far smaller than the wavelength, and a value for a range is a mean over photon energy. The dip is the lowest clear local minimum from 390 to 750 nm, and its place is only rough.", "The lowest plasmon is taken as the first energy at which ε₁ rises through zero with an ε₂ under 2, or under 5 if that zero is sharp. The strongest peak of energy loss can lie far higher."], "values": {"unscreened_plasma_energy_of_free_electrons_eV": 3.7, "least_unscreened_plasma_energy_over_polarisations_eV": 3.38, "polarisation_of_plasmon_and_onset": "across c", "lowest_plasmon_eV": 7.67, "interband_onset_eV": null, "reflectance_percent": {"450 nm": 55, "550 nm": 55, "633 nm": 51, "650 nm": 50}, "permittivity_at_633_nm": {"ε1": -2.8, "ε2": 12}, "dip_in_reflectance": {"wavelength_nm": 690, "reflectance_percent": 49}, "interband_ε2": {"0.5 eV": 61, "0.75 eV": 36, "1 eV": 15, "1.25 eV": 9.1, "1.5 eV": 10, "2 eV": 12, "3 eV": 6.2, "5 eV": 2.0}, "plasmonic_quality_−ε1/ε2_at_633_nm": 0.22, "colour_CIELAB": {"L*": 79, "a*": -3, "b*": -1, "C*": 3}, "sunlight_absorbed_by_an_opaque_piece_percent": 39, "daylight_through_a_10_nm_film_percent": 36, "width_of_hyperbolic_range_eV": 0.0, "absorption_of_a_small_sphere_in_water_um2_per_um3": {"400 to 700 nm": 30, "700 to 1350 nm": 11}, "mean_interband_ε2_from_800_to_2500_nm": 23}, "structure": {"cell": {"a": 4.313, "c": 12.978}, "sites": [["Ba", "2g", 0, 0, 0.3273], ["Sr", "1a", 0, 0, 0], ["Mg", "1d", 0.5, 0.5, 0.5], ["Mg", "2h", 0.5, 0.5, 0.152]], "relaxed_in": "r²SCAN", "starting_structure": "a calculated one from the Alexandria database"}, "ground_state": {"method": "r²SCAN", "program": "dft", "energy_above_hull_meV_per_atom": 34, "magnetic_order": "none"}, "notes_on_the_results": {"notes": ["The free electrons' plasma energy is 3.70 eV (3.9 across c and 3.4 along c). The plasmon is given for light polarised across c, where the crystal conducts best. With the transitions between bands, the lowest plasmon lies at 7.67 eV, where that polarisation's ε₁ rises through zero and ε₂, with the free electrons' part, is 0.46. By axis, the lowest plasmons are: 7.67 eV across c and 7.56 eV along c.", "Up to 8 eV, the mean ε₂ of the transitions between bands has a local peak of 12 at 2.0 eV. For light polarised across c, the ε₂ of the transitions between bands is already over 1 at 0.3 eV, the lowest energy that is looked at, so no onset is given. A clear window, in which it stays under 1 just above the plasmon, is looked for only where the plasmon lies under 5 eV.", "Between 0.5 and 5 eV, a small sphere of it in water absorbs with its most prominent peak at 4.28 eV, where its cross-section for each volume is 179 μm² per μm³ and ε is −2.6 + 2.2i. The sphere's plasmon needs ε₁ near −3.5 and a small ε₂.", "From 7.57 eV to 7.67 eV, ε₁ is negative for one polarisation and positive for another, and that is the widest of several such stretches. But to count as hyperbolic it has to be larger in size than ε₂ in both, and no such range is 0.05 eV wide. Within that stretch it comes nearest at 7.60 eV, where ε is −0.06 + 0.44i across c and 0.05 + 0.43i along c."]}, "run_times": {"this_property": ["r²SCAN single point with independent-particle optics (6 atoms, 256 k-points, 128-point k-mesh for the optics, 111 bands, k·p interpolation between the k-points): 59 s on 4 vCPUs (AMD EPYC)."]}}